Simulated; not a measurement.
{"property": "formation energy and charge levels of a defect in a 2D semiconductor or insulator", "host": "monolayer h-BN (honeycomb)", "formula": "BN", "defect": "Se on a site of N", "symbol": "Se_N", "series": ["Atoms on a site of N, in monolayer h-BN, with what is put in changing", "Monolayers with Se on the site of an anion, with the host changing"], "method": "Plane-wave PAW DFT in our DFT code, on a free-standing monolayer that repeats only in its plane, with no symmetry and no vibrations. r²SCAN+rVV10 made 52 rough relaxations in a cell of 50 sites at one k-point, from different sites, remade bonds, random moves and net spins, and from the lowest neutral shapes among 120 relaxations in the learned potential PET-MAD and in another. r²SCAN+rVV10 relaxed the lowest few at each charge in the main cell of 162 sites at Γ, and HSE06, which has no dispersion here, relaxed the lowest few of those, and each charge's shape at the next. r²SCAN+rVV10 also tried HSE06's lowest. rev-vdW-DF2 relaxed only r²SCAN+rVV10's lowest, or failing that HSE06's. Each of these three functionals has its own lattice, which is held. Forces were brought under 0.025 eV/Å. The charges from −2 to +2 were tried. The screened hybrid is a single point on HSE06's structure. It is r²SCAN with a share of exact exchange that follows the sheet's calculated screening, from 18% at short range to 100% at long range. Spin–orbit coupling is only in the values that name it, which are single points with any moment along the normal. Each listed charge's lowest state in the main cell was tested by our DFT code's search for lower electronic states. A charged cell is corrected to a lone defect by our own form of the dielectric-slab correction (after Komsa and others, Phys. Rev. X 4, 031044), with r²SCAN+rVV10's static polarisabilities and the far atoms' potentials.", "lab_check_and_known_error": "This kind missed its lab check for levels, sites and ionisation energies, and passed it for the type of doping. The levels were measured by tunnelling in Mo and W dichalcogenides on substrates, while these sheets are free, and are themselves uncertain by 0.1 to 0.35 eV. With spin–orbit shifts added, HSE06's one-electron levels missed 21 measured depths by 0.30 eV on average (14% of the gap, against a mark of 10%), mostly by being shallower, and ordered 87% of clearly different pairs rightly. Its charge transition levels missed 12 by 0.29 eV (15%), the screened hybrid's by 0.27 (14%), and both ordered only 55% rightly. HSE06 had the measured type of doping in 24 of 26 cases, and the site, shape or spin in 10 of 14, some of them measured on thicker crystals, and two hosts' ionisation energies missed by 3% on average. Before doubtful measurements were set aside those were 25 of 29, 10 of 15 and, for three hosts, 6%. No formation energy was checked against a measurement. In r²SCAN+rVV10, and mostly in Mo and W dichalcogenides, a cell about twice as large moved formation energies and levels by 0.02 eV on average (under 1% of the mean energy or gap), though a shallow carrier's can move by 0.2. In that functional VASP repeated 49 formation energies to 0.02 eV on average (0.7% of their mean size), and 99 levels to under 0.01 eV (0.3% of the gap). In 59 cases from across this kind, a search with three times the starts found an HSE06 state that was over 0.1 eV lower (4% of a typical gap) at 10 of 195 charges, by up to 0.85 eV, though at none in a Mo or W dichalcogenide.", "definitions": "A defect counts as named while its guests stay near their sites and no other atom leaves its own by most of a bond. Other defects of the same atoms, such as swaps, weren't searched in full. Charge transition levels are thermodynamic, between the lowest shapes and spins found at each charge, and include the weakly screened energy of charging a sheet in vacuum. Of the band gaps, only the screened hybrid's and G₀W₀'s have that energy too, so a level just beyond another method's edge (a negative depth) can be inside a free sheet's gap. The screened hybrid's depths can be a few tenths of an eV too large, as its gap is mostly wider than G₀W₀'s and lacks spin–orbit coupling. A substrate or a dielectric would narrow the gap, and make donors and acceptors shallower. A carrier spreads over the cell if its mean weight on the outer half of the atoms is over 60% of that on all. A charge that is only such a carrier isn't counted, and a method that doesn't hold a charge has no value for its levels. A defect that is positive at mid-gap acts as a donor, and one that is negative as an acceptor, while a neutral one may still be a deep trap. There two charges are given where a level lies within 0.1 eV, and a neutral defect's spread carrier counts as given up. The screening length is 2π times the in-plane polarisability. One-electron levels are Kohn–Sham eigenvalues above that method's valence band, aligned by the far atoms with no charge correction. They're among the ten bands on either side of the last filled one, less those that spread over the cell. Without spin or spin–orbit coupling each holds two electrons. HSE06's solid reservoirs have r²SCAN+rVV10's cells, which are scaled to its own minimum unless they hold layers, chains or molecules. In a limit that is rich in one of the host's elements, the monolayer sets the other's, and no further compound is considered. A method in which the monolayer is unstable against its elements has no such limits. Heights count from the bent sheet, and nearest atoms are in Å from the defect's middle, with z along the normal. Moments are Hirshfeld's. A small v is a vacancy.", "notes": ["The bottom of this sheet's conduction band is a weakly bound state near the vacuum level, so depths from it are less sure.", "Se_N(+1) bends or strains the whole cell, so its energy depends on the cell's size.", "At the charge +2, r²SCAN+rVV10 didn't hold a further hole at the defect.", "At the charge -2, r²SCAN+rVV10 didn't hold a further electron at the defect."], "host_values": {"lattice_constants_Å": {"HSE06": [2.495], "r²SCAN+rVV10": [2.499], "rev-vdW-DF2": [2.509]}, "bonds_in_HSE06_Å": {"B–N": [1.44]}, "band_gap_eV": {"HSE06": 5.67, "screened hybrid": 7.72, "r²SCAN+rVV10": 5.21, "rev-vdW-DF2": 4.36, "r²SCAN+rVV10 with spin–orbit coupling": 5.21, "G₀W₀ from r²SCAN, on HSE06's structure": 7.34}, "valence_band_from_the_vacuum_eV": {"HSE06": -6.57, "screened hybrid": -7.85, "r²SCAN+rVV10": -6.04, "rev-vdW-DF2": -5.97, "r²SCAN+rVV10 with spin–orbit coupling": -6.04}, "static_screening_length_in_r²SCAN+rVV10_Å": 8.6, "formation_energy_eV_per_formula_unit": {"HSE06": -2.67, "r²SCAN+rVV10": -2.69, "rev-vdW-DF2": -2.55}}, "formation_energy_when_neutral_eV": {"caution": "Some of these results are doubtful; see the notes after them.", "from solid Se (P3_121) and N₂ gas": {"HSE06": 5.66, "r²SCAN+rVV10": 5.75, "rev-vdW-DF2": 5.6}, "on the two limits": "They are lower bounds, since a guest's own compounds with the host's elements may form first, which can raise them by several eV.", "B-rich, with Se from solid Se (P3_121)": {"HSE06": 2.99, "r²SCAN+rVV10": 3.06, "rev-vdW-DF2": 3.05}, "N-rich, with Se from solid Se (P3_121)": {"HSE06": 5.66, "r²SCAN+rVV10": 5.75, "rev-vdW-DF2": 5.6}, "notes_on_the_results": {"caution": ["The defect bends or strains the whole cell, so its energies depend on the cell's size, and a substrate would change them."]}}, "charge_with_the_Fermi_level_at_mid_gap": {"HSE06": "+1", "screened hybrid": "+1", "r²SCAN+rVV10": "0", "rev-vdW-DF2": "+1 or 0"}, "charges_stable_within_the_gap": {"HSE06": [1, 0, -1], "screened hybrid": [1, 0, -1]}, "charge_transition_levels": [{"transition": "(+1/0)", "from_the_vacuum_eV": {"HSE06": -3.47, "screened hybrid": -3.52, "r²SCAN+rVV10": -3.54, "rev-vdW-DF2": -3.77, "r²SCAN+rVV10 with spin–orbit coupling": -3.54}, "above_the_valence_band_eV": {"HSE06": 3.09, "screened hybrid": 4.32, "r²SCAN+rVV10": 2.5, "rev-vdW-DF2": 2.2, "r²SCAN+rVV10 with spin–orbit coupling": 2.5}, "below_the_conduction_band_eV": {"HSE06": 2.57, "screened hybrid": 3.4, "r²SCAN+rVV10": 2.71, "rev-vdW-DF2": 2.16, "r²SCAN+rVV10 with spin–orbit coupling": 2.71}}, {"transition": "(0/-1)", "from_the_vacuum_eV": {"HSE06": -2.07, "screened hybrid": -2.05, "r²SCAN+rVV10": -2.06, "rev-vdW-DF2": -2.33, "r²SCAN+rVV10 with spin–orbit coupling": -2.06}, "above_the_valence_band_eV": {"HSE06": 4.5, "screened hybrid": 5.79, "r²SCAN+rVV10": 3.99, "rev-vdW-DF2": 3.65, "r²SCAN+rVV10 with spin–orbit coupling": 3.98}, "below_the_conduction_band_eV": {"HSE06": 1.17, "screened hybrid": 1.93, "r²SCAN+rVV10": 1.22, "rev-vdW-DF2": 0.72, "r²SCAN+rVV10 with spin–orbit coupling": 1.22}}], "agreement_of_the_methods": "HSE06, r²SCAN+rVV10 and rev-vdW-DF2 agree on the sign of the formation energy from the elements, and span 0.15 eV, or 3% of the largest. HSE06, screened hybrid, r²SCAN+rVV10 and rev-vdW-DF2 disagree on its charge at mid-gap, though a level lies close to there. From the vacuum, the 4 functionals' (+1/0) levels span 0.30 eV, or 5% of HSE06's gap. From the vacuum, the 4 functionals' (0/-1) levels span 0.28 eV, or 5% of HSE06's gap.", "states": [{"charge": 1, "method": "HSE06", "net_spin_μB": 0, "structure": "One Se lies 1.33 Å along the normal from a site of N, with 3 B at 2.00 Å. The sheet bends by 0.8 Å across the cell.", "Bader_charges_e": ["Se -0.91"], "one_electron_levels_in_the_gap_eV": {"HSE06": ["4.04: empty, 72% on B, 18% on N, 10% on Se", "5.17 (×2): empty, 69% on B, 20% on N, 12% on Se", "5.49: empty, 49% on B, 41% on N, 10% on Se", "5.57 (×2): empty, 66% on B, 23% on N, 11% on Se"], "r²SCAN+rVV10 with spin–orbit coupling": ["3.28 (×2): empty", "4.41 (×4): empty", "4.83 (×4): empty", "4.99 (×2): empty", "5.16 (×2): empty"]}, "charge_correction_eV": 0.9, "nearest_atoms": ["Se 0.00 0.00 -2.11", "B 0.00 -1.67 -1.00", "B -1.44 0.83 -1.00", "B 1.44 0.83 -1.00", "N -2.54 0.01 -0.69", "N -1.28 2.20 -0.69", "N 1.27 -2.21 -0.70", "N 2.54 0.01 -0.69", "N 1.28 2.20 -0.69", "N -1.27 -2.21 -0.70", "B 0.00 2.91 -0.63", "B 2.52 -1.46 -0.63", "B -2.52 -1.46 -0.63"]}, {"charge": 0, "method": "HSE06", "net_spin_μB": 1, "structure": "One Se lies 1.54 Å along the normal from a site of N, with 3 B at 2.05 Å. The sheet bends by 0.6 Å across the cell.", "largest_moments_μB": ["Se 0.19", "B 0.16", "B 0.16", "B 0.16"], "Bader_charges_e": ["Se -0.91"], "one_electron_levels_in_the_gap_eV": {"HSE06": ["3.23: up, filled, 64% on B, 18% on N, 18% on Se", "4.62: down, empty, 69% on B, 16% on N, 15% on Se"], "r²SCAN+rVV10 with spin–orbit coupling": ["2.84: filled", "3.94: empty", "5.09 (×2): empty"]}, "nearest_atoms": ["Se 0.00 0.00 2.09", "B 0.00 -1.52 0.72", "B 1.32 0.76 0.72", "B -1.32 0.76 0.72", "N -1.25 2.18 0.47", "N 1.26 -2.17 0.47", "N 1.25 2.18 0.47", "N -1.26 -2.17 0.47", "N 2.51 -0.01 0.47", "N -2.51 0.00 0.47", "B 2.51 -1.45 0.42", "B 0.00 2.89 0.42", "B -2.51 -1.45 0.42"]}, {"charge": -1, "method": "HSE06", "net_spin_μB": 0, "structure": "One Se lies 1.93 Å along the normal from a site of N, with 3 B at 1.99, 2.39 and 2.43 Å. Around a taken site of N, B–B has closed from 2.50 to 1.95 Å. The sheet bends by 0.5 Å across the cell.", "Bader_charges_e": ["Se -0.78"], "one_electron_levels_in_the_gap_eV": {"HSE06": ["0.46 (×2): filled, 64% on N, 22% on B, 14% on Se", "1.92: filled, 69% on Se, 17% on N, 13% on B", "2.75: filled, 48% on B, 37% on Se, 15% on N"], "r²SCAN+rVV10 with spin–orbit coupling": ["0.46 (×4): filled", "1.87 (×2): filled", "2.52 (×2): filled"]}, "charge_correction_eV": 0.97, "nearest_atoms": ["Se 0.02 0.00 2.23", "B -0.15 -1.20 0.17", "B -1.13 0.49 0.14", "B 1.34 0.78 0.96", "N -1.18 2.03 0.07", "N 1.16 -2.02 0.07", "N -2.52 -0.05 0.13", "N -1.31 -2.14 0.15", "N 2.50 0.03 0.54", "N 1.27 2.17 0.55", "B 0.01 2.82 0.27", "B 2.44 -1.39 0.26", "B -2.56 -1.47 0.12"], "next_states_found": [{"higher_by_eV": {"HSE06": 0.03}, "net_spin_μB": 0, "structure": "One Se lies 1.82 Å along the normal from a site of N, with 3 B at 2.15 Å. The sheet bends by 0.2 Å across the cell."}]}], "lowest_neutral_shapes_of_the_search": [{"method": "r²SCAN+rVV10, roughly, in the small cell", "above_the_lowest_eV": 0.0, "net_spin_μB": 1, "structure": "One Se lies 1.55 Å along the normal from a site of N, with 3 B at 2.06 Å. The sheet bends by 0.3 Å across the cell."}, {"method": "r²SCAN+rVV10, roughly, in the small cell", "above_the_lowest_eV": 1.69, "net_spin_μB": 1, "structure": "One Se lies 2.38 Å along the normal and 0.69 Å sideways from a site of N, with 1 B at 1.99 Å. From it, that site's other neighbours are 2 B at 3.23 Å. Around a taken site of N, B–B has closed from 2.50 to 2.10 Å. The sheet bends by 0.4 Å across the cell."}], "run_times": ["r²SCAN+rVV10 single point in our DFT code (50 atoms): 9 s on 4 vCPUs (AMD EPYC).", "r²SCAN+rVV10 rough relaxations of the search, up to eight in turn, in our DFT code, 12 runs (50 atoms): 45 to 5,155 s each on 4 vCPUs (AMD EPYC, Intel Xeon).", "relaxations with a learned potential, and not DFT (50 atoms): 13 s on one shared H100.", "relaxations with the learned potential PET-MAD, and not DFT (50 atoms): 84 s on 16 vCPUs (AMD EPYC).", "r²SCAN+rVV10 single point in our DFT code, 5 runs (162 atoms): 28 to 52 s each on 16 vCPUs (AMD EPYC).", "r²SCAN+rVV10 relaxation in our DFT code, 6 runs (162 atoms): 50 to 4,801 s each on 16 vCPUs (AMD EPYC, Intel Xeon).", "HSE06 single point in our DFT code (162 atoms): 16 s on one H200.", "HSE06 relaxation in our DFT code, 6 runs (162 atoms): 10 to 28 s each on one H200.", "HSE06 relaxation in our DFT code, 2 runs (162 atoms): 13 to 37 s each on one H100.", "HSE06 search for a lower electronic state in our DFT code, 3 runs (162 atoms): 27 to 36 s each on one H200.", "r²SCAN+rVV10 search for a lower electronic state in our DFT code, 4 runs (162 atoms): 98 to 144 s each on 16 vCPUs (AMD EPYC).", "screened hybrid single point in our DFT code (162 atoms): 33 s on one H200.", "screened hybrid single point with a search for a lower electronic state in our DFT code, 3 runs (162 atoms): 36 to 76 s each on one H200.", "rev-vdW-DF2 single point in our DFT code (162 atoms): 27 s on 16 vCPUs (AMD EPYC).", "rev-vdW-DF2 relaxation with a search for a lower electronic state in our DFT code, 3 runs (162 atoms): 69 to 148 s each on 16 vCPUs (AMD EPYC).", "r²SCAN+rVV10 spin–orbit single point in our DFT code (162 atoms): 14 s on one H200.", "r²SCAN+rVV10 spin–orbit single point with a search for a lower electronic state in our DFT code, 2 runs (162 atoms): 12 to 15 s each on one H200.", "r²SCAN+rVV10 spin–orbit single point with a search for a lower electronic state in our DFT code (162 atoms): 22 s on one H100.", "HSE06 search for a lower electronic state in our DFT code (162 atoms): 38 s on one H100."]}